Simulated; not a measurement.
{"formula": "TlSrNpBr6", "space_group": "P-31c", "property": "refractive index and optical absorption", "method": {"name": "r²SCAN+rVV10 by independent particles, moved to HSE06's gap, without excitons, local fields, phonons or spin–orbit coupling", "program": "dft", "known_error": "We have no test on magnets, and in our tests on 54 other crystals with direct gaps over 1.2 eV, it missed the refractive index measured below the gap by 3% on average."}, "notes": ["Spin–orbit coupling, which is left out, splits a partly filled f shell, and may change the gap and this spectrum markedly.", "The onsets share the error of HSE06's gap. We have no test on such magnets, and in our tests on four magnetic dioxides of actinides HSE06 missed the measured gap by 0.3 eV on average.", "The remaining notes are on the crystal's structure and ground state.", "A partly filled 5f shell has several states in r²SCAN, and a calculation can end in one that is up to 0.1 eV per atom above the lowest, with another gap and another ranking of the magnetic orders.", "The ground state's moments on neptunium are the spins alone, without the orbital moments that spin–orbit coupling brings. The real moments on neptunium, and their order, may be quite different, or they may vanish.", "r²SCAN puts the filled 5f levels of neptunium too high and the empty ones too low, so the real gap may be much wider than r²SCAN's, as it was by 1.5 to 2 eV in our tests of three dioxides.", "r²SCAN+rVV10 can choose the wrong magnetic order, or give one to a crystal that really has none."], "caution": "Some of these results are doubtful; see the notes after them.", "values": {"refractive_index_at_long_wavelengths": 1.78, "electronic_permittivity": 3.16, "refractive_index_at_589_nm": 1.81, "refractive_index_at_589_nm_by_polarisation": {"across c": 1.82, "along c": 1.79}, "birefringence_at_long_wavelengths": 0.042, "birefringence_at_589_nm": 0.048, "abbe_number": 33, "onset_of_direct_absorption_at_1_per_μm_eV": 4.67, "onset_above_band_gap_eV": 0.9, "onset_of_direct_absorption_at_10_per_μm_eV": 4.93, "direct_absorption_at_589_nm_per_μm": 0, "efficiency_of_an_ideal_solar_cell_0.5_μm_thick_by_direct_absorption_percent": 0.0}, "structure": {"cell": {"a": 7.732, "c": 13.336}, "sites": [["Tl", "2b", 0, 0, 0], ["Sr", "2c", "1/3", "2/3", 0.25], ["Np", "2d", "2/3", "1/3", 0.25], ["Br", "12i", 0.0135, 0.3709, 0.6265]], "relaxed_in": "r²SCAN+rVV10", "starting_structure": "a calculated one from the Alexandria database"}, "ground_state": {"method": "r²SCAN+rVV10", "program": "dft", "energy_above_hull_meV_per_atom": 78, "magnetic_order": "antiferromagnetic"}, "notes_on_the_results": {"notes": ["Every transition is moved up by 1.87 eV, which makes the least direct gap 3.79 eV, as in HSE06. That is also its band gap, to within 0.02 eV.", "The transition across r²SCAN+rVV10's least direct gap is forbidden or nearly so: its Kane energy 2|p|²/m is under 0.01 eV. The first transition at that point whose mean Kane energy is 1 eV or more lies 2.98 eV higher.", "Direct absorption that is under 1 per μm, but can still matter in a thick piece, begins at the least direct gap of 3.79 eV.", "Some polarisation reaches 1 per μm at 4.66 eV, and at 4.80 eV all of them do, a spread of 0.14 eV. By axis, it is first reached at 4.67 eV across c and 4.68 eV along c.", "Up to 11 eV, the mean ε₂, smoothed by 0.1 eV, has peaks of 1.4 at 5.1 eV and 5.6 at 8.0 eV.", "In a magnet one shift for all transitions is crude, and those within an ion's own shell, which colour many such crystals, are missing. Its magnetic order, with its orbitals, has less symmetry than the given structure, and so adds to any difference between polarisations. Domains, or warmth, would average that part out. With Tl and Np, spin–orbit coupling could lower the edge by anything from almost nothing to about 1.2 eV, and no value from this spectrum is corrected for that. If p, d or f levels of Tl and Np form a band edge, spin–orbit coupling mixes them, which can brighten a weak or forbidden transition, though not one that parity forbids, and can shrink the spread between polarisations. r²SCAN+rVV10 misplaces the f levels of Np, so the transitions from or to them are unreliable.", "The order of its spins splits polarisations that the given structure makes alike, so the spread of the onsets is unsure, and the birefringence may owe something to that order.", "The remaining notes are on the crystal's structure and ground state.", "In its magnetic order, a distortion strains the crystal by up to 0.8% and shifts atoms by up to 0.03 Å, which is averaged out in the structure that is given."]}, "run_times": {"this_property": ["HSE06 single point with band energies, 2 runs (36 atoms, 4 k-points, bands at 6 k-points, spin-polarised): 50 to 73 min each on 32 vCPUs (Intel Xeon).", "PBEsol+U single point, 2 runs (36 atoms, 2 k-points, spin-polarised): 57 s to 2.3 min each on 4 vCPUs (Intel Xeon).", "PBEsol+U single point (36 atoms, 2 k-points, spin-polarised): 96 s on 16 vCPUs (Intel Xeon).", "PBEsol+U search for the lowest filling of the orbitals (36 atoms, 2 k-points, spin-polarised, light settings): 17 min on 4 vCPUs (Intel Xeon).", "r²SCAN+rVV10 single point with independent-particle optics (36 atoms, 45 k-points, 298 empty bands, k·p interpolation between the k-points, spin-polarised): 97 min on 32 vCPUs (Intel Xeon).", "r²SCAN+rVV10 single point with independent-particle optics (36 atoms, 45 k-points, 1 k-point for the optics, 144 empty bands, spin-polarised): 7.8 min on 16 vCPUs (Intel Xeon).", "Together these used 122 vCPU-hours."]}}